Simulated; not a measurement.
{"step": "Si3H8* → SiH3SiHSiH3* + H*", "covered_by": "Cl*, 14 in the cell, or 10.3 a nm²", "face": "C54-TiSi₂(111)", "about": "Part of a network of reactions for the thermal atomic layer deposition of TiSi2 on itself. The slab was cut from the crystal at rev-vdW-DF2's lattice (a = 4.805, b = 8.267, c = 8.541 Å), and is 6.9 Å thick, with its lowest 42% of atoms held and Si outermost. In rev-vdW-DF2 it had the lowest surface energy of 26 endings of 9 low-index faces that aren't polar, each in its smallest cell, at chemical potentials midway between those of the film's equilibria with its two neighbouring solids. In rev-vdW-DF2's tests of this slab with Cl, CO and an adatom, a finer k-mesh than the energies' moved an energy of adsorption by up to 0.01 eV (1.1%), a wider cell (where the site was the same) by 0.006 eV (0.5%), and more held layers by 0.04 eV (3.5%), where the percentages are of those energies' mean size. The film is taken to be this form of the crystal, though it may grow in another, or be amorphous.", "method": "Plane-wave PAW DFT in our DFT code. rev-vdW-DF2 made the structures and vibrations, from starts that learned potentials proposed, and r²SCAN+rVV10, optB88-vdW and RPBE are single points on those structures. optB88-vdW is close kin to rev-vdW-DF2, so their agreement shows little. RPBE has no dispersion, so it binds large fragments too weakly, to the slab and to each other. A star marks what is adsorbed. Energies are electronic, with no zero-point energy unless they say so. PET-MAD ran with D3 dispersion. The slab is Ti24Si48, with its lowest 30 atoms held, in a cell of 1.36 nm² by 27.5 Å, with a dipole correction. Its k-mesh is 2×2 shifted for structures and 3×3 for energies, which are extrapolated from a Gaussian smearing of 0.2 eV. Each energy had a search for lower electronic states. rev-vdW-DF2's also tested for a magnet, and the other methods have spin only where it found one. In a bond or a structure the slab's atoms are marked (s) and the layer's (l), and z is from the slab's highest atom under the layer alone. Atoms count as bonded within 1.22 times the sum of their covalent radii plus 0.1 Å, and hollows of different stacking aren't told apart. Wavenumbers are with the slab held still, so by the reduced mass the stretch of a bond to one of its atoms is too low, by up to about half where that atom is much the lighter. The layer is held still too, so the stretch of a heavy atom's bond to one of its light atoms can be several times too low. The layer's copies are spectators, and whatever the equation names is added to them. Every structure has that same count, which stay whole on the slab but are arranged anew, and its energy is taken against the layer alone, as its own search arranged it, which needn't be the lowest way. What is added can squeeze the spectators into the rest of a small cell, which can cost more than on a wide face at this coverage. Only a metal atom that is added, bare or in a complex, may bond to spectators, and not if one of its ligands is their like. Any other bond to one counts as another species, and so as another step. Whether such a layer would form, or last at a process's temperature, isn't tested here. Each reactant and product is at its lowest found, in a cell of its own with the whole layer. But Si3H8* was sought by landing the free molecule, so a lower form may lie behind a barrier. A path may pass through such a form, and the values still count from the given one.", "the_layer_alone_in_rev-vdW-DF2": {"copies_by_their_bonds": {"Cl to 1 Si and 1 Ti": 6, "Cl to 1 Si": 6, "Cl to 1 Si and 2 Ti": 2}, "it_rebuilds_the_face": "It moves atoms of the slab by up to about 1.6 Å."}, "search": "The learned potential PET-MAD began 18 scans and 40 guesses with the bonds half made, tried tops in 112 further arrangements of the spectators, and refined the lowest. A further search put DFT's top on the clean face among the spectators. DFT tried only the lowest few paths, and a lower one may exist. Moves between sites, of the spectators too, are taken to be faster than the step.", "known_errors": ["Against 15 barriers of small molecules on Ru, Rh, Ir and NiAl, derived from measurements (three are those of functionals that match molecular beams, one of them RPBE), the mean absolute error was 0.41 eV (46% of the mean size) in rev-vdW-DF2, 0.50 (55%) in r²SCAN+rVV10, 0.35 (39%) in optB88-vdW and 0.16 (18%) in RPBE. On average rev-vdW-DF2 put the 7 from the gas 0.56 eV (77%) too low, the 5 splittings on the surface 0.29 eV (31%) too low and the 3 recombinations 0.28 eV (22%) too high. In rev-vdW-DF2, 29 differences between them of over 0.2 eV (0.87 on average) were 58% off, and 86% had the right sign. So rev-vdW-DF2 missed our pass mark (0.2 eV and 25%, with differences under 50% off and 85% right in sign). RPBE met it. Trends between faces are barely tested. No measured case had a halogen, a precursor or a large ligand, or was on Mo or a silicide.", "That check is of clean faces. Among spectators only two values were checked, water's binding among O on Ru and CO's barrier to burning among O on Rh (with 0.44 of a layer, against the measured 0.5), and the mean absolute error was 0.18 eV (20% of the mean size) in rev-vdW-DF2, 0.33 (37%) in r²SCAN+rVV10, 0.18 (21%) in optB88-vdW and 0.27 (30%) in RPBE. These are too few for a pass.", "A lower arrangement may exist. A fragment that is no step's reactant has seldom had such a start.", "Of 161 random states and tops on covered faces, a search twice as long from another seed found one lower by over 0.1 eV for 29 (18%), by 1.12 eV at most, and only a higher one for 25. It found one for 1 of the 2 that had none.", "In 14 random cases with no spin in the narrower cells, VASP's r²SCAN+rVV10 gave the saddles' heights over their two ends within 0.008 eV of this program's on average (1.0% of their mean size), and 0.04 eV at worst."], "outcome": "The top is a saddle that was converged on DFT's forces, with a negative curvature along its mode. DFT relaxations from its two sides gave the structures before and after it. Those could stop at 0.05 eV/Å, so either may be a shelf and no true minimum.", "top_above_the_free_molecule_eV": {"covered": {"r²SCAN+rVV10": 1.2, "optB88-vdW": 0.9, "RPBE": 2.38, "signs": "agree"}, "clean": {"rev-vdW-DF2": -0.74, "r²SCAN+rVV10": -0.76, "optB88-vdW": -0.71, "RPBE": 0.25}}, "top_above_the_products_eV": {"covered": {"r²SCAN+rVV10": 1.31, "optB88-vdW": 1.27, "RPBE": 1.32}, "clean": {"rev-vdW-DF2": 0.42, "r²SCAN+rVV10": 0.4, "optB88-vdW": 0.43, "RPBE": 0.32}}, "rise_of_the_top_from_the_clean_face_eV": {"r²SCAN+rVV10": 1.96, "optB88-vdW": 1.6, "RPBE": 2.13, "signs": "agree"}, "rates": {"about": "By transition-state theory, at kT/h over the highest in free energy of the top and the two sides, with no tunnelling, diffusion or count of equivalent paths. Where two fragments meet, a constant is per site, and is to be multiplied by both coverages. The adsorbate's atoms vibrate harmonically on a rigid slab, with imaginary modes and those under 50 cm⁻¹ raised to that, which understates the entropy of what is loosely bound. They leave out the layer's own vibrations and the entropy of its arrangements. The reactants apart have no energy here, so no rise to them is counted.", "°C": [200, 300, 400], "backward": {"rev-vdW-DF2_zero_point_change_to_the_top_eV": -0.06, "rev-vdW-DF2_prefactor_over_the_top_at_300_°C_per_s": "1.4e+13", "log10_rate_constant_per_s": {"rev-vdW-DF2": [1.2, 3.3, 4.9], "r²SCAN+rVV10": [-0.2, 2.2, 3.9], "optB88-vdW": [0.2, 2.5, 4.2], "RPBE": [-0.3, 2.1, 3.8], "range": [1.5, 1.2, 1.1], "range_without_RPBE": [1.4, 1.1, 1.0]}}}, "in_rev-vdW-DF2": {"apart": {"H*": "H to 2 Si", "SiH3SiHSiH3*": "Si to 1 Si"}, "along_the_path": {"before": {"eV_against_the_top_on_the_structures_mesh": -0.91, "parting_Si5–H7_Å": 1.5, "bonded": "no bond to the slab"}, "top": {"eV_against_the_top_on_the_structures_mesh": 0.0, "parting_Si5–H7_Å": 1.77, "bonded": "Si to 1 Si; H to 1 Si"}, "after": {"eV_against_the_top_on_the_structures_mesh": -0.84, "parting_Si5–H7_Å": 2.75, "bonded": "Si to 1 Si; H to 2 Si"}}, "at_the_top": {"bonds_to_the_slab_Å": {"Si5–Si(s)": [2.7], "H7–Si(s)": [1.65]}, "own_bonds_Å": {"Si1–H2": 1.49, "Si1–H3": 1.5, "Si1–H4": 1.49, "Si1–Si5": 2.36, "Si5–H6": 1.5, "Si5–H7": 1.77, "Si5–Si8": 2.36, "Si8–H9": 1.5, "Si8–H10": 1.49, "Si8–H11": 1.48}, "bader_charge_e": -0.06, "bader_charges_e": {"Si1": 2.08, "Si5": 0.76, "Si8": 2.1}, "work_function_eV": {"the_layer_alone": 5.46, "with_it": 5.08}, "wavenumbers_cm-1": "498i 41 51 69 107 124 132 159 181 240 384 405 444 482 506 537 551 659 713 819 850 904 908 910 916 1411 2124 2129 2138 2164 2180 2201 2209", "to_the_nearest_spectators_Å": ["H7–Cl(l) 2.95", "H11–Cl(l) 3.23", "H4–Cl(l) 3.37"]}}, "notes": ["In rev-vdW-DF2 the reactant's state has a rearranged layer and slab, which by themselves lie 0.58 eV below those against which the top is taken. The path wasn't joined to it, so no energy or rate is taken from that state.", "On the clean face, the Si–H distance is already 1.94 Å in the minimum before the saddle, which is past what counts as a bond.", "Where a top lies below the reactants or the products, the barrier is only the rise to the higher of those."], "doubts": ["Some of these results are doubtful; see the notes after them."], "notes_on_the_results": {"doubts": ["H*, with the layer, moves an atom of the slab by about 2.08 Å, so it doesn't simply lie on the face as that was cut.", "In rev-vdW-DF2 1 of 4 starts of H* didn't stay as they were. The lowest of those moved an atom of the surface by 2.3 Å, 0.01 eV below the given state, which may be short-lived.", "SiH3SiHSiH3*, with the layer, moves an atom of the slab by about 2.04 Å, so it doesn't simply lie on the face as that was cut.", "In rev-vdW-DF2 2 of 4 starts of SiH3SiHSiH3* didn't stay as they were. The lowest of those moved an atom of the surface by 2.3 Å, 0.16 eV below the given state, which may be short-lived.", "The top, with the layer, moves an atom of the slab by about 1.84 Å, so it doesn't simply lie on the face as that was cut."]}, "run_times": ["a search for a fragment's layers with the learned potential PET-MAD (96 atoms): 2,036 s on 16 vCPUs (AMD EPYC).", "anneals by molecular dynamics, and relaxations with a learned potential, and not DFT (86 atoms): 77 s on one shared H100.", "relaxations with a learned potential, and not DFT (86 atoms): 2 s on one shared H100.", "rev-vdW-DF2 relaxation of a slab in our DFT code, 5 runs (86 atoms): 74 to 149 s each on 16 vCPUs (AMD EPYC).", "rev-vdW-DF2 single point on a slab in our DFT code, with a search for lower electronic states, 4 runs (86 to 97 atoms): 29 to 378 s each on 16 vCPUs (AMD EPYC, Intel Xeon).", "a search for a fragment's poses with the learned potential PET-MAD (83 atoms): 1,193 s on 16 vCPUs (AMD EPYC).", "a search for a step's saddles with the learned potential PET-MAD, 3 runs (83 to 97 atoms): 1,326 to 1,888 s each on 16 vCPUs (AMD EPYC, Intel Xeon).", "a search for a fragment's poses among spectators with the learned potential PET-MAD (97 atoms): 544 s on 16 vCPUs (AMD EPYC).", "rev-vdW-DF2 search for a saddle and its ends in our DFT code, with the learned potential PET-MAD choosing the steps, 2 runs (97 atoms): 429 to 1,074 s each on 16 vCPUs (AMD EPYC).", "r²SCAN+rVV10 single point on a slab in our DFT code, with a search for lower electronic states, 2 runs (86 to 97 atoms): 132 to 406 s each on 16 vCPUs (AMD EPYC, Intel Xeon).", "optB88-vdW single point on a slab in our DFT code, with a search for lower electronic states, 2 runs (86 to 97 atoms): 48 to 103 s each on 16 vCPUs (AMD EPYC, Intel Xeon).", "RPBE single point on a slab in our DFT code, with a search for lower electronic states, 2 runs (86 to 97 atoms): 41 to 45 s each on 16 vCPUs (AMD EPYC, Intel Xeon).", "rev-vdW-DF2 force constants of an adsorbate by finite differences in our DFT code, 2 runs (97 atoms): 632 to 937 s each on 16 vCPUs (AMD EPYC, Intel Xeon)."]}